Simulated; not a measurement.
{"formula": "MnNi4Sb", "space_group": "C2/m", "property": "Bader charges", "method": {"name": "r²SCAN, with Bader's analysis of the density", "program": "our DFT code", "known_error": "In our tests on over 100 crystals, our DFT code's and VASP's mean charges of an element differed by 0.01 e in the median, and by about 0.3 e at most, in perchlorates, where our DFT code's match a calculation with all the electrons."}, "notes": ["A Bader charge is not an oxidation state: in a salt it's usually smaller, and in an alloy it also counts how the atoms share the space.", "Our own script averages the atoms' charges, and gives any maximum of the density on a bond between two like atoms of a non-metal or metalloid to those atoms.", "Electrons between the atoms, as in an electride, count as an atom's unless the density has a maximum there.", "The values leave out spin–orbit coupling.", "The remaining notes are on the crystal's structure and ground state.", "r²SCAN can give a metal moments that are too large, or that the real one lacks, and can choose the wrong order."], "values": {"mean_charges_e": {"Mn": 0.68, "Ni": -0.2, "Sb": 0.11}, "mean_basin_volumes_Å3": {"Mn": 10.4, "Ni": 11.8, "Sb": 17.2}}, "structure": {"cell": {"a": 8.127, "b": 3.558, "c": 5.444, "beta": 108.17}, "sites": [["Mn", "2a", 0, 0, 0], ["Ni", "4i", 0.3307, 0, 0.1528], ["Ni", "4i", 0.3331, 0, 0.682], ["Sb", "2c", 0, 0, 0.5]], "relaxed_in": "r²SCAN", "starting_structure": "a calculated one from the Alexandria database"}, "ground_state": {"method": "r²SCAN", "program": "our DFT code", "energy_above_hull_meV_per_atom": 104, "magnetic_order": "antiferromagnetic"}, "run_times": {"this_property": ["Our DFT code, r²SCAN single point with Bader charges (12 atoms, 560 k-points, spin-polarised): 2.1 min on 16 vCPUs (AMD EPYC)."]}}